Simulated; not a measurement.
{"formula": "La6As2Te3S", "space_group": "C2/m", "property": "Bader charges", "method": {"name": "r²SCAN+rVV10, with Bader's analysis of the density", "program": "our DFT code", "known_error": "In our tests on over 100 crystals, our DFT code's and VASP's mean charges of an element differed by 0.01 e in the median, and by about 0.3 e at most, in perchlorates, where our DFT code's match a calculation with all the electrons."}, "notes": ["A Bader charge is not an oxidation state: in a salt it's usually smaller, and in an alloy it also counts how the atoms share the space.", "Our own script averages the atoms' charges, and gives any maximum of the density on a bond between two like atoms of a non-metal or metalloid to those atoms.", "Electrons between the atoms, as in an electride, count as an atom's unless the density has a maximum there.", "The values leave out spin–orbit coupling."], "structure": {"cell": {"a": 19.459, "b": 4.392, "c": 8.95, "beta": 105.01}, "sites": [["La", "4i", 0.1573, 0, 0.5957], ["La", "4i", 0.1723, 0, 0.068], ["La", "4i", 0.4947, 0, 0.2724], ["As", "4i", 0.3339, 0, 0.1678], ["Te", "2a", 0, 0, 0], ["Te", "4i", 0.3319, 0, 0.6659], ["S", "2c", 0, 0, 0.5]], "relaxed_in": "r²SCAN+rVV10", "starting_structure": "a calculated one from the Alexandria database"}, "values": {"mean_charges_e": {"La": 1.56, "As": -1.83, "Te": -1.36, "S": -1.62}, "mean_basin_volumes_Å3": {"La": 23.9, "As": 35.1, "Te": 42.1, "S": 29.8}}, "ground_state": {"method": "r²SCAN+rVV10", "program": "our DFT code", "energy_above_hull_meV_per_atom": 6, "magnetic_order": "none"}, "run_times": {"this_property": ["Our DFT code, r²SCAN+rVV10 single point with Bader charges (12 atoms, 288 k-points): 31 s on 16 vCPUs (AMD EPYC)."]}}